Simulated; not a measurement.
{"formula": "Sr2CaWO6", "space_group": "P2_1/c", "property": "relaxed structure and ground state", "method": {"name": "vdW-DF2", "program": "VASP 6.6.1", "in_general": "The crystal is relaxed with density functional theory in VASP, a plane-wave PAW code, using vdW-DF2, a nonlocal van der Waals functional, with spin. DFT starts from a learned potential's guess (PET-MAD or PET-OMat) where that lies near the starting structure, and from the starting structure too where the guess goes far. A few collinear magnetic orders are tried wherever a moment survives, and the relaxation keeps the starting symmetry unless such an order lowers it. All this is at 0 K, for perfectly ordered crystals, without zero-point energy, spin–orbit coupling or a Hubbard U. VASP gives the energies, forces and stresses, and our own optimiser moves the atoms and the cell, with the stress corrected for the finite cutoff."}, "structure": {"cell": {"a": 5.876, "b": 6, "c": 10.226, "beta": 125.18}, "sites": [["Sr", "4e", 0.2396, 0.0429, 0.7488], ["Ca", "2a", 0, 0, 0], ["W", "2d", 0.5, 0, 0.5], ["O", "4e", 0.19, 0.1868, 0.4594], ["O", "4e", 0.2693, 0.7315, 0.4515], ["O", "4e", 0.3573, 0.0285, 0.2731]], "relaxed_in": "vdW-DF2", "starting_structure": "a measured one from the Crystallography Open Database", "before_relaxation": {"space_group": "P2_1/c", "cell": {"a": 5.8, "b": 5.813, "c": 10.047, "beta": 125.23}, "sites": [["Sr", "4e", 0.2488, 0.0358, 0.7498], ["Ca", "2a", 0, 0, 0], ["W", "2d", 0.5, 0, 0.5], ["O", "4e", 0.181, 0.169, 0.458], ["O", "4e", 0.299, 0.717, 0.46], ["O", "4e", 0.355, 0.018, 0.276]]}}, "values": {"volume_Å3_per_atom": 14.73, "density_g_per_cm3": 5.58, "formation_energy_eV_per_atom": -3.196, "band_gap_eV": 3.01, "least_direct_gap_eV": 3.06, "magnetic_order": "none"}, "measured": ["Measured at 293 K: a = 5.800 Å, b = 5.813 Å, c = 10.047 Å and β = 125.23° (Madariaga et al., Acta Crystallographica B, 2010; COD 2104688). The relaxed volume is 6.5% larger. In the measured cell, the relaxed fractional coordinates put every atom within 0.17 Å of its measured place."], "notes_on_the_results": {"notes": ["Relaxed Sr₂CaWO₆: space group P2_1/c, 20 atoms in the primitive cell, 14.73 Å³ per atom, 5.58 g/cm³", "Neighbours: Sr has 8 O at 2.54 to 2.97 Å [2 more O at 3.41 to 3.48 Å]. Ca has 6 O (4 at 2.34 and 2 at 2.36 Å) [CaO₆ octahedron]. W has 6 O (4 at 1.97 and 2 at 1.98 Å) [WO₆ octahedron]. O1 has 1 W at 1.97 Å, 1 Ca at 2.34 Å and 3 Sr (1 at 2.57, 1 at 2.84 and 1 at 2.93 Å). O2 has 1 W at 1.98 Å, 1 Ca at 2.36 Å and 3 Sr (1 at 2.57, 1 at 2.81 and 1 at 2.97 Å). O3 has 1 W at 1.97 Å, 1 Ca at 2.34 Å and 2 Sr at 2.54 and 2.64 Å. The shortest Sr–Ca distance is 3.44 Å and Sr–W 3.45 Å.", "DFT ends in this structure both from the starting structure and from a learned potential's guess.", "Formation energy: −3.196 eV per atom, from fcc Sr (space group Fm-3m), fcc Ca (space group Fm-3m), bcc W (space group Im-3m) and O₂ molecules.", "Magnetism: no moments survive from a start with parallel spins.", "Band gap (vdW-DF2): 3.01 eV, indirect, from a point near k = (0.03, 0.37, 0.26) to Γ. The least direct gap is 3.06 eV, at Γ. Here k is in the reciprocal axes of the conventional cell."]}, "run_times": {"this_calculation": ["VASP, vdW-DF2 single point, 3 runs (20 atoms): from 92 s (18 k-points, spin-polarised, light settings) to 3.2 min (72 k-points) on 32 vCPUs, summing to 7.2 min.", "The learned potential PET-OMat, finite-difference Hessian to precondition DFT's relaxation, 2 runs (20 atoms): 11 to 12 s each on 4 vCPUs (AMD EPYC).", "VASP, vdW-DF2 relaxation, 2 runs (20 atoms): 5.0 min (12 k-points, 7 steps) and 11 min (18 k-points, 4 steps) on 32 vCPUs.", "VASP, vdW-DF2 single point with band energies (20 atoms, 36 k-points, bands at 154 k-points): 6.6 min on 32 vCPUs (AMD EPYC).", "Together these used 16 vCPU-hours."]}}